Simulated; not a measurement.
{"formula": "In3AlAs4", "space_group": "P-43m", "property": "a calculation that gave no result", "of": {"calculation": "a search for hops in a learned potential", "settings": {"ion": "As", "by": "interstitial"}}, "method": {"name": "a search for hops in a learned potential, for the crystal as relaxed in r²SCAN+rVV10", "program": "UPET 0.3.1, and the DFT code"}, "caution": "Some of these results are doubtful; see the notes after them.", "structure": {"cell": {"a": 5.972}, "sites": [["In", "3c", 0, 0.5, 0.5], ["Al", "1a", 0, 0, 0], ["As", "4e", 0.2391, 0.2391, 0.2391]], "relaxed_in": "r²SCAN+rVV10", "starting_structure": "an ordered model of a disordered alloy, made by putting other elements into a structure from the Materials Project or the Crystallography Open Database and relaxing it with the learned potential PET-OMat"}, "ground_state": {"method": "r²SCAN+rVV10", "program": "dft", "energy_above_hull_meV_per_atom": 8, "magnetic_order": "none"}, "notes_on_the_results": {"notes": ["No barrier is given for interstitial As, since the search in the learned potential failed to reach the saddle of a hop that may decide the barrier, and a second search, in PET-OMat, gave no sound path either. So DFT had no sound path to calculate. The search ran in the learned potential PET-MAD, in a supercell of 64 atoms that repeats every 11.9 Å, with the crystal's lattice held. The interstitial and its saddles were then relaxed again in a cell of 256 atoms (20.7 Å), whose energies are given. The potential has no notion of charge. The interstitial can rest in several forms. Form A is a pair of As atoms 2.38 Å apart that share one As site. Form B, which is 0.04 eV lower, is at (0.13, 0.29, 0.61), with 2 As at 2.45 Å and 1 In at 2.50 Å (1 atom of In has moved 1.1 Å). Form C, which is 0.11 eV higher, is at (0.06, 0.19, 0.81), with 1 Al at 2.32 Å and 2 As at 2.37 to 2.65 Å. Form D, which is 0.60 eV higher, is at (0.00, 0.00, 0.50), with 4 As at 2.61 to 2.65 Å, 2 Al at 3.03 to 3.07 Å and 4 In at 3.10 to 3.14 Å. Energies are counted from the interstitial's lowest form. The interstitial's lowest hops are one from form C to form C, of 1.07 Å, with its saddle at 0.15 eV; one from form A to form C, in which 2 atoms move together, by 1.41 and 1.30 Å, at 0.25 eV; one from form B to form B, of 0.84 Å along ⟨110⟩, at 0.45 eV; one from form B to form A, in which 2 atoms move together, by 1.89 and 1.20 Å, at 0.51 eV; one from form B to form B, of 1.42 Å along ⟨110⟩, at 0.65 eV. Of 35 candidate hops, 14 were followed to a saddle, and 8 of those proved to be several hops in a row. As the potential relaxes them, without DFT, the hops that it followed to a saddle cross the crystal in all three directions at 0.51 eV, which is at best an upper limit. That figure doesn't count as a value. Halfway along, and roughly relaxed by the potential in the smaller cell, one hop whose saddle wasn't reached lies at 0.33 eV. The search broke down there, so that is no result. Its band had its highest image at 1.81 eV when given up, which is no result either. The search was then repeated with PET-OMat as the potential. As the potential relaxes them, without DFT, the hops that it followed to a saddle cross the crystal in all three directions at 0.47 eV, which is at best an upper limit. That figure doesn't count as a value. As the potential relaxes it, a form of the interstitial has equivalent places 0.7 Å apart, which the search counts as one. No saddle was sought for the step between them, so if the path needs that step, the barrier may be higher. Halfway along, and roughly relaxed by the potential in the smaller cell, one hop whose saddle wasn't reached lies at 0.41 eV. The search broke down there, so that is no result. Its band had its highest image at 14.32 eV when given up, which is no result either. Every barrier, place, length and energy here, but the perfect crystal's, comes from structures that the learned potential relaxed and DFT didn't. Fixed settings of the search for hops, unless a run says otherwise: BFGS relaxes the defect's forms to 0.015 eV/Å or for 150 steps, whichever comes first. A band starts with 5 to 9 images between its ends, and has springs of 1 eV/Å² and the improved tangent. FIRE moves it to 0.3 eV/Å or for 25 steps, and then, with its top image climbing and looser limits for the others, to 0.04 eV/Å or for 80 steps. A band that passes a resting place is split there. A top image that hasn't settled is then moved on its own, by BFGS. A hop is given up if its ends relax to other places, if over 0.12 eV/Å is left on its top image, or if an atom jumps over 2.2 Å between images. In a larger cell BFGS relaxes each form and saddle to 0.01 eV/Å or for 110 steps, with a saddle kept from moving along its band. Any band still running 120 minutes into the search is stopped, and so is any relaxation at 180 minutes. Within one search, any second potential only recalculates the energies, with no atom moved, and its figures aren't given here.", "In hindsight, the atoms don't move in step in the hop whose moves are 1.41 and 1.30 Å, though they're said to move together. At the top of its path, at least one of them has under a third of the fastest one's pace, for the length of its move.", "The remaining notes are on the crystal's structure and ground state.", "At its size, the gap in r²SCAN+rVV10 is typically 20 to 40% too narrow, by our tests, and can be under half the real one."]}, "run_times": {"this_calculation": ["The learned potential PET-MAD, relaxations and nudged elastic bands for an interstitial's hops (65 atoms, at least 14 paths, minima and saddles relaxed again with 257 atoms): 41 min on 16 vCPUs (Intel Xeon).", "The learned potential PET-OMat, relaxations and nudged elastic bands for an interstitial's hops (65 atoms, at least 29 paths, minima and saddles relaxed again with 257 atoms): 41 min on 16 vCPUs (AMD EPYC).", "Together these used 22 vCPU-hours."]}}